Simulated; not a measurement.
{"material": "Pm-3m TmIn₃(111) on Fm-3m Al(111)", "family": "joints between two conductors", "design": {"substrate": "Al", "film": "TmIn3", "fit": 1}, "method": "One abrupt interface between two stoichiometric slabs in vacuum, at 0 K, with the film strained to the substrate. Indices are on the axes of each space group's standard setting. Each crystal was relaxed beforehand in r²SCAN+rVV10 in VASP. The learned potential PET-MAD ranked its faces and endings, and with D3 chose the arrangement, and but for magnetic metals and some other magnets set the film's thinning and inner displacements and each slab's far face, which DFT holds as they are. r²SCAN+rVV10 in our DFT code (PAW, 480 eV, dipole correction) relaxed up to 6 Å on each side of the interface, and the same atoms of each slab alone, for up to three pairs of endings. The values are those of the pair with the highest work of separation less the cost of its two cuts, which is the potential's less what the bare slabs gain in DFT.", "check_against_measurements": {"summary": "The works were compared with published values for 30 pairs. The 6 pairs of solid elements, whose values rest on estimated surface energies, were 0.27 J/m² off (root mean square), but the 24 of a metal on a carbide, nitride or boride, mostly measured as liquid drops and then raised by 28% (the median by which the solid metals' calculated surface energies exceed their liquids' measured surface tensions), were 1.3 J/m² too high on average, and their differences hardly beat predicting none (1.15 against 1.26 J/m²). The work functions of 41 faces, nearly all of elements, were 0.31 eV off, and 0.11 eV too low on average. Works between other compounds, and the distance, are unchecked. About a fifth of the library was added after this comparison: most of its magnets, ordered alloys and semimetals, every crystal of over 24 atoms, and those with Pr, Nd or a noble gas.", "properties": {"work of separation": {"bar": "missed, with an error in a change of 1.18 J/m², against a bar of 0.45 and 1.44 for predicting no change", "least_change_taken_as_resolved": "1.45 J/m²"}, "contact potential": {"bar": "missed, with an error in a change of 0.41 eV, against a bar of 0.30 and 0.82 for predicting no change", "least_change_taken_as_resolved": "0.45 eV"}}}, "known_limit": "Where our DFT code holds a lanthanide's 4f shell in the core, it uses pslibrary's PAW files with an added f projector. That projector was set by agreement with VASP, so a repeat in VASP isn't wholly independent.", "warnings": ["The 4f electrons of Tm are held in the core, as for a trivalent atom, by pslibrary's PAW files with an added f projector that was set by agreement with VASP.", "Nothing tests how far the two crystals would react in time, or whether this interface could be grown. Other faces, endings or oxygen contents can give very different values."], "substrate": {"formula": "Al", "space_group": "Fm-3m", "lattice_lengths_A": [3.978, 3.978, 3.978], "face": "(111)", "cells_in_the_ending": 1, "outer_planes_before_relaxing": "Al, Al at 2.3 Å", "bare_work_function_eV": 4.11}, "film": {"formula": "TmIn3", "space_group": "Pm-3m", "lattice_lengths_A": [4.554, 4.554, 4.554], "face": "(111)", "cells_in_the_ending": 1, "outer_planes_before_relaxing": "TmIn₃, TmIn₃ at 2.6 Å", "on_the_relaxed_bare_face": "each element's outermost atom lies at a depth of 0.0 Å for In and 0.3 Å for Tm", "note": "The lattice lengths are the unstrained crystal's, and the bare levels the strained film's.", "bare_work_function_eV": 4.12}, "fit": "3 cells of TmIn₃(111) on 16 of Al(111), with [11-2] along [10-1], in 109.6 Å² and 156 atoms; the film is strained by +0.9% and +0.9% in the plane and −0.4% along its normal", "values": {"work_of_separation_J_per_m2": 1.53, "shortest_distance_across_A": 2.77, "contact_potential_eV": 0.01}, "standard_errors": {}, "definitions": {"work_of_separation_J_per_m2": "The energy to part the interface into two relaxed slabs, with the film still strained.", "shortest_distance_across_A": "The shortest distance between an atom of the substrate and one of the film.", "contact_potential_eV": "The film's work function less the substrate's, on the bare faces that join."}, "search": ["the learned potential PET-MAD, with D3's dispersion, relaxed 32 placings, and has a work of separation of 1.78 J/m² for this one", "TmIn₃ ends, before relaxing and in one cell of its face, in TmIn₃, TmIn₃ at 2.6 Å", "the potential has no spin, and was given Y in place of Tm"], "other_endings": [], "bonding": "shortest distance across 2.77 Å (In–Al, the film's atom first); contacts within 1.17 times their covalent radii and 0.7 Å of both atoms' shortest: In–Al 17.3 per nm² at 2.77–3.07 Å, Tm–Al 6.4 per nm² at 2.88–3.15 Å", "structure": {"cell_A": [[11.251, 0.0, 0.0], [-5.625, 9.743, 0.0], [0.0, 0.0, 38.4]], "symbols": "Al Al Al Al Al Al Al Al Al Al Al Al Al Al Al Al Al Al Al Al Al Al Al Al Al Al Al Al Al Al Al Al Al Al Al Al Al Al Al Al Al Al Al Al Al Al Al Al Al Al Al Al Al Al Al Al Al Al Al Al Al Al Al Al Al Al Al Al Al Al Al Al Al Al Al Al Al Al Al Al Al Al Al Al Al Al Al Al Al Al Al Al Al Al Al Al Tm In In In Tm In In In Tm In In In Tm In In In Tm In In In Tm In In In Tm In In In Tm In In In Tm In In In Tm In In In Tm In In In Tm In In In Tm In In In Tm In In In Tm In In In", "substrate_atoms": 96, "positions_from_the_learned_potential_A": [[1.4, 0.8, 6.76], [0.0, 1.62, 9.08], [0.0, 0.0, 11.38], [1.41, 0.81, 13.67], [0.0, 1.62, 15.98], [5.59, 9.73, 18.3], [-0.0, 3.24, 6.76], [-1.4, 4.06, 9.08], [-1.41, 2.44, 11.38], [-0.0, 3.25, 13.67], [-1.41, 4.07, 15.99], [-1.39, 2.47, 18.21], [-1.41, 5.67, 6.76], [-2.81, 6.49, 9.08], [8.44, 4.87, 11.38], [-1.41, 5.68, 13.67], [-2.81, 6.49, 15.99], [8.41, 4.86, 18.32], [-2.81, 8.11, 6.76], [-4.22, 8.93, 9.08], [7.03, 7.31, 11.38], [-2.81, 8.12, 13.67], [-4.23, 8.94, 15.98], [-4.21, 7.31, 18.21], [4.22, 0.8, 6.76], [2.81, 1.62, 9.08], [2.81, 0.0, 11.38], [4.22, 0.81, 13.67], [2.76, 1.6, 15.91], [2.82, 0.05, 18.3], [2.81, 3.24, 6.76], [1.41, 4.06, 9.08], [1.41, 2.44, 11.38], [2.81, 3.25, 13.67], [1.4, 4.05, 16.0], [1.44, 2.44, 18.37], [1.4, 5.67, 6.76], [0.0, 6.49, 9.08], [-0.0, 4.87, 11.38], [1.41, 5.68, 13.67], [0.0, 6.5, 16.0], [-0.0, 4.91, 18.35], [-0.0, 8.11, 6.76], [-1.4, 8.93, 9.08], [-1.41, 7.31, 11.38], [-0.0, 8.12, 13.67], [-1.41, 8.93, 16.0], [-1.41, 7.3, 18.36], [7.03, 0.8, 6.76], [5.63, 1.62, 9.08], [5.63, 0.0, 11.38], [7.03, 0.81, 13.67], [5.66, 1.6, 15.91], [5.56, 0.04, 18.33], [5.62, 3.24, 6.76], [4.22, 4.06, 9.08], [4.22, 2.44, 11.38], [5.63, 3.25, 13.67], [4.22, 4.11, 15.9], [4.21, 2.44, 17.95], [4.22, 5.67, 6.76], [2.81, 6.49, 9.08], [2.81, 4.87, 11.38], [4.22, 5.68, 13.67], [2.81, 6.51, 15.97], [2.81, 4.83, 18.28], [2.81, 8.11, 6.76], [1.41, 8.93, 9.08], [1.41, 7.31, 11.38], [2.81, 8.12, 13.67], [1.4, 8.95, 15.98], [1.43, 7.35, 18.22], [9.84, 0.8, 6.76], [8.44, 1.62, 9.08], [8.44, 0.0, 11.38], [9.84, 0.81, 13.67], [8.45, 1.63, 15.97], [8.42, 0.04, 18.29], [8.44, 3.24, 6.76], [7.03, 4.06, 9.08], [7.03, 2.44, 11.38], [8.44, 3.25, 13.67], [7.03, 4.07, 15.98], [6.97, 2.44, 18.25], [7.03, 5.67, 6.76], [5.63, 6.49, 9.08], [5.63, 4.87, 11.38], [7.03, 5.68, 13.67], [5.62, 6.5, 15.97], [5.58, 4.83, 18.3], [5.62, 8.11, 6.76], [4.22, 8.93, 9.08], [4.22, 7.31, 11.38], [5.63, 8.12, 13.67], [4.21, 8.93, 15.94], [4.22, 7.29, 18.29], [-3.44, 8.87, 31.42], [-0.61, 3.97, 31.64], [10.63, 0.77, 31.63], [2.16, 2.37, 31.63], [4.06, 2.37, 28.81], [1.23, 0.77, 28.89], [1.23, 3.97, 28.89], [-1.54, 8.86, 28.89], [0.31, 2.37, 26.22], [-2.5, 7.25, 26.22], [3.13, 0.75, 26.22], [5.94, 8.87, 26.22], [-3.42, 8.89, 23.56], [-0.61, 3.97, 23.61], [10.63, 0.76, 23.6], [2.19, 2.37, 23.55], [4.04, 2.35, 20.87], [1.22, 0.72, 20.83], [1.23, 4.03, 20.85], [-1.54, 8.82, 20.85], [7.81, 2.37, 31.42], [5.01, 7.22, 31.64], [5.01, 4.02, 31.63], [7.79, 5.62, 31.63], [-1.56, 5.62, 28.81], [6.86, 4.02, 28.89], [6.86, 7.22, 28.89], [9.71, 2.37, 28.89], [5.94, 5.62, 26.22], [8.75, 0.75, 26.22], [8.75, 4.0, 26.22], [5.94, 2.37, 26.22], [7.8, 2.38, 23.56], [5.01, 7.23, 23.6], [5.0, 4.0, 23.53], [7.79, 5.62, 23.61], [-1.54, 5.62, 21.06], [6.92, 4.02, 20.82], [6.87, 7.2, 20.98], [9.72, 2.37, 20.97], [2.18, 5.62, 31.42], [5.01, 0.72, 31.64], [-0.62, 7.27, 31.63], [2.16, 8.87, 31.63], [4.06, 8.86, 28.81], [1.23, 7.27, 28.89], [6.86, 0.73, 28.89], [4.09, 5.62, 28.89], [0.31, 8.87, 26.22], [3.13, 4.0, 26.22], [3.13, 7.25, 26.22], [0.31, 5.62, 26.22], [2.2, 5.6, 23.56], [5.01, 0.75, 23.54], [-0.61, 7.26, 23.62], [2.18, 8.87, 23.59], [4.08, 8.86, 21.0], [1.24, 7.28, 20.98], [6.93, 0.75, 20.81], [4.09, 5.66, 20.81]], "relaxed_positions_A": [[1.4, 0.8, 6.76], [0.0, 1.62, 9.08], [0.0, 0.0, 11.38], [1.41, 0.81, 13.67], [-0.01, 1.62, 16.0], [5.59, 9.74, 18.35], [-0.0, 3.24, 6.76], [-1.4, 4.06, 9.08], [-1.41, 2.44, 11.38], [0.0, 3.25, 13.67], [-1.42, 4.07, 16.02], [-1.44, 2.45, 18.27], [-1.41, 5.67, 6.76], [-2.81, 6.49, 9.08], [8.44, 4.87, 11.38], [-1.41, 5.68, 13.67], [-2.81, 6.5, 16.02], [8.4, 4.86, 18.37], [-2.81, 8.11, 6.76], [-4.22, 8.93, 9.08], [7.03, 7.31, 11.38], [-2.81, 8.12, 13.67], [-4.24, 8.94, 16.0], [-4.21, 7.31, 18.27], [4.22, 0.8, 6.76], [2.81, 1.62, 9.08], [2.81, 0.0, 11.38], [4.22, 0.81, 13.67], [2.76, 1.61, 15.94], [2.8, 0.04, 18.35], [2.81, 3.24, 6.76], [1.41, 4.06, 9.08], [1.41, 2.44, 11.38], [2.81, 3.25, 13.67], [1.39, 4.06, 16.01], [1.43, 2.43, 18.37], [1.4, 5.67, 6.76], [0.0, 6.49, 9.08], [0.0, 4.87, 11.38], [1.41, 5.68, 13.67], [-0.02, 6.49, 16.02], [-0.02, 4.89, 18.38], [-0.0, 8.11, 6.76], [-1.4, 8.93, 9.08], [-1.41, 7.31, 11.38], [0.0, 8.12, 13.67], [-1.42, 8.94, 16.02], [-1.41, 7.32, 18.4], [7.03, 0.8, 6.76], [5.63, 1.62, 9.08], [5.63, 0.0, 11.38], [7.03, 0.81, 13.67], [5.64, 1.6, 15.94], [5.57, 0.04, 18.36], [5.62, 3.24, 6.76], [4.22, 4.06, 9.08], [4.22, 2.44, 11.38], [5.63, 3.25, 13.67], [4.21, 4.1, 15.94], [4.2, 2.44, 18.02], [4.22, 5.67, 6.76], [2.81, 6.49, 9.08], [2.81, 4.87, 11.38], [4.22, 5.68, 13.67], [2.81, 6.5, 16.0], [2.81, 4.84, 18.31], [2.81, 8.11, 6.76], [1.41, 8.93, 9.08], [1.41, 7.31, 11.38], [2.81, 8.12, 13.67], [1.41, 8.94, 16.0], [1.41, 7.32, 18.27], [9.84, 0.8, 6.76], [8.44, 1.62, 9.08], [8.44, 0.0, 11.38], [9.84, 0.81, 13.67], [8.44, 1.62, 15.98], [8.41, 0.02, 18.32], [8.44, 3.24, 6.76], [7.03, 4.06, 9.08], [7.03, 2.44, 11.38], [8.44, 3.25, 13.67], [7.02, 4.07, 16.01], [6.97, 2.44, 18.3], [7.03, 5.67, 6.76], [5.63, 6.49, 9.08], [5.63, 4.87, 11.38], [7.03, 5.68, 13.67], [5.61, 6.51, 16.0], [5.58, 4.83, 18.36], [5.62, 8.11, 6.76], [4.22, 8.93, 9.08], [4.22, 7.31, 11.38], [5.63, 8.12, 13.67], [4.21, 8.94, 15.97], [4.22, 7.3, 18.34], [-3.43, 8.87, 31.38], [-0.6, 3.98, 31.6], [10.65, 0.78, 31.59], [2.18, 2.38, 31.59], [4.08, 2.38, 28.77], [1.25, 0.78, 28.85], [1.25, 3.98, 28.85], [-1.52, 8.87, 28.85], [0.33, 2.38, 26.18], [-2.48, 7.25, 26.18], [3.14, 0.76, 26.18], [5.96, 8.88, 26.18], [-3.41, 8.89, 23.56], [-0.61, 4.0, 23.61], [10.63, 0.75, 23.6], [2.21, 2.38, 23.55], [4.06, 2.38, 20.91], [1.24, 0.75, 20.89], [1.25, 4.03, 20.9], [-1.52, 8.86, 20.91], [7.83, 2.38, 31.38], [5.03, 7.23, 31.6], [5.03, 4.02, 31.59], [7.8, 5.63, 31.59], [-1.55, 5.62, 28.77], [6.88, 4.03, 28.85], [6.87, 7.23, 28.85], [9.73, 2.38, 28.85], [5.96, 5.63, 26.18], [8.77, 0.76, 26.18], [8.77, 4.0, 26.18], [5.96, 2.38, 26.18], [7.8, 2.38, 23.55], [5.02, 7.26, 23.6], [5.01, 4.0, 23.54], [7.83, 5.63, 23.61], [-1.53, 5.65, 21.04], [6.94, 4.04, 20.89], [6.89, 7.24, 21.03], [9.73, 2.39, 21.04], [2.2, 5.62, 31.38], [5.03, 0.73, 31.6], [-0.6, 7.27, 31.59], [2.18, 8.87, 31.59], [4.08, 8.87, 28.77], [1.25, 7.27, 28.85], [6.87, 0.73, 28.85], [4.1, 5.62, 28.85], [0.33, 8.88, 26.18], [3.14, 4.0, 26.18], [3.14, 7.25, 26.18], [0.33, 5.63, 26.18], [2.22, 5.6, 23.55], [5.01, 0.76, 23.54], [-0.6, 7.25, 23.61], [2.21, 8.88, 23.6], [4.09, 8.89, 20.98], [1.27, 7.28, 21.04], [6.94, 0.76, 20.86], [4.11, 5.69, 20.88]], "largest_force_eV_per_A": 0.017}, "run_times": ["structure search with the learned potential PET-MAD and D3 (156 atoms): 107 s on 16 vCPUs (Intel Xeon).", "r²SCAN+rVV10 relaxation of a slab in our DFT code, 3 runs (60 to 156 atoms): 15 to 340 s each on 16 vCPUs (AMD EPYC, Intel Xeon).", "r²SCAN+rVV10 single point of a slab in our DFT code, 3 runs (60 to 156 atoms): 24 to 347 s each on 16 vCPUs (AMD EPYC, Intel Xeon)."]}